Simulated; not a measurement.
{"formula": "RbAuGeSe3", "space_group": "C2/m", "property": "Bader charges", "method": {"name": "r²SCAN+rVV10, with Bader's analysis of the density", "program": "our DFT code", "known_error": "In our tests on over 100 crystals, our DFT code's and VASP's mean charges of an element differed by 0.01 e in the median, and by about 0.3 e at most, in perchlorates, where our DFT code's match a calculation with all the electrons."}, "notes": ["Sites are numbered by element in the order of the structure's list, and are given only where an element's atoms differ by 0.05 e or more.", "A Bader charge is not an oxidation state: in a salt it's usually smaller, and in an alloy it also counts how the atoms share the space.", "Our own script averages the atoms' charges, and gives any maximum of the density on a bond between two like atoms of a non-metal or metalloid to those atoms.", "The values leave out spin–orbit coupling.", "The remaining notes are on the crystal's structure and ground state.", "The gap in r²SCAN+rVV10 is typically 20 to 30% too narrow, by our tests."], "structure": {"cell": {"a": 13.469, "b": 7.494, "c": 7.622, "beta": 108.54}, "sites": [["Rb", "4i", 0.1471, 0, 0.7394], ["Au", "4g", 0, 0.2184, 0], ["Ge", "4i", 0.4236, 0, 0.6193], ["Se", "4i", 0.3892, 0, 0.2887], ["Se", "8j", 0.1372, 0.2311, 0.2955]], "relaxed_in": "r²SCAN+rVV10", "starting_structure": "a calculated one from the Alexandria database"}, "values": {"mean_charges_e": {"Rb": 0.84, "Au": -0.09, "Ge": 1.02, "Se": -0.59}, "charges_of_unlike_sites_e": {"Se1": -0.67, "Se2": -0.55}, "mean_basin_volumes_Å3": {"Rb": 30.8, "Au": 30.2, "Ge": 15.3, "Se": 34.9}}, "ground_state": {"method": "r²SCAN+rVV10", "program": "our DFT code", "energy_above_hull_meV_per_atom": 14, "magnetic_order": "none"}, "run_times": {"this_property": ["Our DFT code, r²SCAN+rVV10 single point with Bader charges (12 atoms, 100 k-points): 13 s on 16 vCPUs (AMD EPYC)."]}}